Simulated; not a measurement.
{"formula": "TlCr(SeO4)2", "space_group": "P-3", "property": "effective masses", "method": {"name": "r²SCAN without spin–orbit coupling or phonons, as the bare bands' conductivity masses, averaged over each edge's carriers at 300 K", "program": "The DFT code and BoltzTraP2 26.3.1"}, "notes": ["A carrier's mass is the harmonic mean over directions.", "The distance to the next band is the least at one k-point, among the states within 0.1 eV of the edge.", "The masses are averaged over magnetic domains.", "The moments are held in their order, which a real crystal may have lost at 300 K. Another order, even of nearly the same energy, can halve or double a heavy mass.", "Values are capped at 50 mₑ. A heavier mass is only rough, and the interpolation's noise can make it far too light.", "The remaining notes are on the crystal's structure and ground state.", "r²SCAN can choose the wrong magnetic order, or give one to a crystal that really has none."], "caution": "Some of these results are doubtful; see the notes after them.", "structure": {"cell": {"a": 4.945, "c": 8.528}, "sites": [["Tl", "1a", 0, 0, 0], ["Cr", "1b", 0, 0, 0.5], ["Se", "2d", "1/3", "2/3", 0.2998], ["O", "2d", "1/3", "2/3", 0.1097], ["O", "6g", 0.0323, 0.3342, 0.3616]], "relaxed_in": "r²SCAN", "starting_structure": "a calculated one, made by putting other elements into a structure from the Materials Project or the Crystallography Open Database and relaxing it with the learned potential PET-OMat"}, "values": {"electron_mass_mₑ": 3.4, "electron_masses_by_direction_mₑ": {"in the ab plane": 3.0, "along c": 5.1}, "electron_density_of_states_mass_mₑ": 4.2, "effective_density_of_conduction_states_at_300_K_per_cm3": 2.2e+20, "distance_to_the_next_conduction_band_of_its_spin_eV": 0.02, "hole_mass_mₑ": 21, "hole_masses_by_direction_mₑ": {"in the ab plane": 15, "along c": "over 50"}, "hole_density_of_states_mass_mₑ": 12, "effective_density_of_valence_states_at_300_K_per_cm3": 1e+21, "distance_to_the_next_valence_band_of_its_spin_eV": 0.16}, "ground_state": {"method": "r²SCAN", "program": "dft", "energy_above_hull_meV_per_atom": 8, "magnetic_order": "antiferromagnetic", "kind_of_order_is_decided_in_this_method": false}, "notes_on_the_results": {"notes": ["Holes: 15.2 mₑ in the ab plane and 100 along c, with a harmonic mean of 21.2. Their density-of-states mass, with all bands and valleys, is 11.9 mₑ. At the edge's own wavevector, the next band of its spin lies 0.30 eV lower. Among the states within 0.1 eV of the edge, that vertical distance falls to about 0.16 eV.", "The magnetic cell is twice as large as the crystal's primitive cell. That folds the bands, so the next band can be the same one, brought from another wavevector.", "The remaining notes are on the crystal's structure and ground state.", "The magnetic order is undecided, since the lowest states are too close to rank with confidence.", "Without a U, the gap in r²SCAN of a compound with moments on an open d shell can be several times too narrow."], "on_the_method": {"known_error": "We have no test on magnets or on bands as narrow as its electrons' and holes', whose masses depend strongly on the functional, and whose real carriers often hop as small polarons."}}, "run_times": {"this_property": ["r²SCAN single point with band energies, 4 runs (24 atoms, 144 k-points, spin-polarised): from 30 s (bands at 101 k-points) to 1.9 min (bands at 320 k-points) on 16 vCPUs, summing to 5.2 min.", "BoltzTraP2, band interpolation and Boltzmann transport (24 atoms, 12 bands, 358 irreducible k-points): 6 s on 4 vCPUs (Intel Xeon).", "Together these used 83 vCPU-minutes."]}}